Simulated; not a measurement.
{"formula": "Ti2RhAu", "space_group": "P4/mmm", "property": "electric field gradients and quadrupole couplings", "method": {"name": "r²SCAN", "program": "dft", "known_error": "These runs use the DFT code's usual PAW data, as the ground state did."}, "notes": ["The gradients are for atoms at rest. Vzz is the tensor's principal value of largest size. A coupling is the size of eQVzz/h, for the isotope's tabulated quadrupole moment Q (Stone, IAEA, INDC(NDS)-0833, 2021).", "Spin–orbit coupling is left out, which can move the gradients at and beside Au. In our tests it moved some heavy elements' by next to nothing, and Bi's in Bi₂Se₃ by over half.", "The gradients are those of the magnetic state, whose order, uneven filling of the orbitals or slight distortion can give a site a gradient or an asymmetry that the structure's symmetry forbids. Where it makes a site's atoms differ, the largest is given. An NQR line leaves out the hyperfine field of that order, which would split it.", "The remaining notes are on the crystal's structure and ground state.", "r²SCAN can give a metal moments that are too large, or that the real one lacks, and can choose the wrong order."], "caution": "Some of these results are doubtful; see the notes after them.", "values": {"sites": {"Ti": {"Vzz_1e21_V_per_m2": 0.48, "asymmetry": 0.22, "isotope": "49Ti", "quadrupole_coupling_size_MHz": 2.89, "highest_NQR_line_MHz": 0.616}, "Rh": {"Vzz_1e21_V_per_m2": -1.03, "asymmetry": 0.0}, "Au": {"Vzz_1e21_V_per_m2": -6.58, "asymmetry": 0.0, "Vzz_axis": "along c", "isotope": "197Au", "quadrupole_coupling_size_MHz": 87.1, "highest_NQR_line_MHz": 43.5}}}, "structure": {"cell": {"a": 4.013, "c": 3.872}, "sites": [["Ti", "2e", 0, 0.5, 0.5], ["Rh", "1a", 0, 0, 0], ["Au", "1c", 0.5, 0.5, 0]], "relaxed_in": "r²SCAN", "starting_structure": "a calculated one from the Alexandria database"}, "ground_state": {"method": "r²SCAN", "program": "dft", "energy_above_hull_meV_per_atom": 68, "magnetic_order": "antiferromagnetic"}, "notes_on_the_results": {"notes": ["By Löwdin's projections in the DFT code, Au's d orbitals hold 9.49 electrons, and dxy + dx²−y² − (dxz + dyz)/2 − dz² is +0.02, with z along the axis of Vzz. These counts move charge from anions to cations, so they compare only between sites with like neighbours, and to about 0.03 electron. A positive imbalance makes Vzz more positive, but uneven p orbitals, which aren't counted, often outweigh it.", "The gradient at Au is less sure than the known error says. Those of linear gold(I) were 11 to 38% too small, and those of square-planar gold(III) up to 1.9 mm/s off, most of all where the measured one is near zero.", "At Ti and Rh, a coarser mesh of k-points may change the gradient by up to a quarter, or by 0.04 × 10²¹ V/m² where it is small."]}, "run_times": {"this_property": ["r²SCAN single point with electric field gradients (8 atoms, 3,150 k-points, spin-polarised): 54 s on 16 vCPUs (Intel Xeon).", "r²SCAN single point with electric field gradients on a coarser k-mesh as a check (8 atoms, 1,452 k-points, spin-polarised): 2.9 min on 4 vCPUs (Intel Xeon).", "r²SCAN single point (8 atoms, 1,728 k-points, spin-polarised): 46 s on 16 vCPUs (Intel Xeon).", "Together these used 38 vCPU-minutes."]}}